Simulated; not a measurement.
{"material": "La₃Sn₇ on InP(001)", "family": "metallic compounds on III–V and II–VI semiconductors", "design": {"semiconductor": "InP", "face": "(001)", "contact": "La3Sn7"}, "name": "La₃Sn₇ on InP(001)", "semiconductor": "InP", "semiconductor_face": "(001)", "contact": "La3Sn7", "contact_structure": "relaxed from COD 1563210", "contact_space_group": "Cmmm", "spin": "none, so any magnetic order is left out", "terminating_element": null, "segregated_element": null, "method": "Periodic cells of alternating semiconductor and contact, each with two interfaces and its own orientation of the contact, which takes the strain. The learned potential PET-MAD chose each cell's endings and arrangement. Our DFT code then relaxed all but the semiconductor's middle in r²SCAN (PAW, 480 eV). A barrier joins r²SCAN's Fermi level to the bulk's HSE06 band edges through the electrostatic potential in that middle, with spin–orbit coupling in the valence edge. It and the interface energy are means of the cell's two interfaces. The interface energy is against the bulk semiconductor and the strained contact, whose strain energy is the learned potential's, at the chemical potentials given, which are in the middle of any range that is left free, and against the pure element for any added atoms. That with no reservoir has each cell at the potentials that favour it least, of those that the two crystals allow. A relaxation has settled once its forces are under 0.12 eV/Å and the next step promises under 0.03 eV, or once they are under 0.35 eV/Å and two steps have gained under 0.03 eV.", "check_against_measurements": {"summary": "This method failed its comparison with measurements on such contacts. Against 47 published barriers of cleanly laid contacts on III–V crystals, nearly all pure metals and two on an antimony-covered face, it was 0.30 eV off (root mean square), and 0.19 eV too low on average. The difference between two contacts on one crystal was 0.22 eV off, which is worse than the 0.17 eV of predicting none, though the difference between two semiconductors under one metal did beat that. These compounds, the ordered alloys and interface energies are unchecked. So these values are this method's, and aren't known to be a real contact's.", "properties": {}}, "notes": ["every interface is clean and at 0 K; the search lets the outer 3 to 4 Å of each crystal mix, which for a reactive metal can take up most or all of the contact, as that may be only 11 Å thick", "the search is short and can miss the lowest arrangement, and the barriers have no image lowering or band bending", "the k-mesh is shifted to leave out the zone's centre, so states at a band's very edge aren't sampled; a negative barrier means that the Fermi level lies in the band, and its size is rough", "VASP supplied the band edges' small steps from the k-mesh to the true extrema, and the spin–orbit shift"], "caution": "Some of these results are doubtful; see the notes after them.", "electron_barrier_eV": -0.21, "hole_barrier_eV": 1.55, "hse06_band_gap_eV": 1.34, "interface_energy_J_per_m2": -0.15, "interface_energy_with_no_reservoir_J_per_m2": 0.89, "values_are": "means over the cells", "cells_without_a_result": 0, "barrier_standard_error_eV": 0.16, "barrier_standard_error_is": "from the difference between a cell's two interfaces", "chemical_potentials_against_the_elements_eV": {"In": -0.38, "P": -0.38, "La": -1.26, "Sn": -0.54}, "cells": [{"contact_face": "(010)", "contact_strains_percent": [1.9, -0.5], "area_angstrom2": 87.1, "formula": "In40La19P45Sn27", "electron_barrier_eV": -0.21, "hole_barrier_eV": 1.55, "interface_energy_J_per_m2": -0.15, "rough_electron_barriers_at_the_semiconductors_upper_and_lower_faces_from_the_field_in_its_middle_eV": [-0.05, -0.37], "k_mesh": [4, 4, 1], "largest_force_eV_per_angstrom": 0.102, "relaxation_settled": true, "thickest_mixed_layer_angstrom": 1.7, "contact_atoms": 46, "contact_atoms_over_3.6_angstrom_from_the_semiconductors": 31, "structure_from_the_learned_potential": {"lattice_angstrom": [[4.174, 8.349, 0.0], [-8.349, 4.174, 0.0], [1.236, -2.537, 40.556]], "species": ["Sn", "Sn", "Sn", "Sn", "Sn", "Sn", "Sn", "La", "La", "La", "La", "La", "P", "P", "P", "P", "P", "In", "In", "In", "In", "In", "P", "P", "P", "P", "P", "In", "In", "In", "In", "In", "P", "P", "P", "P", "P", "In", "In", "In", "In", "In", "P", "P", "P", "P", "P", "In", "In", "In", "In", "In", "P", "P", "P", "P", "P", "In", "In", "In", "In", "In", "P", "P", "P", "P", "P", "In", "In", "In", "In", "In", "P", "P", "P", "P", "P", "In", "In", "In", "In", "In", "P", "P", "P", "P", "P", "In", "In", "In", "La", "In", "La", "P", "In", "P", "P", "P", "P", "La", "La", "La", "La", "Sn", "Sn", "Sn", "Sn", "Sn", "Sn", "Sn", "Sn", "La", "La", "La", "La", "Sn", "Sn", "Sn", "Sn", "Sn", "Sn", "Sn", "Sn", "Sn", "Sn", "Sn", "Sn", "La", "La", "La", "La"], "cartesian_positions_angstrom": [[0.093, 8.773, -15.714], [1.788, 6.193, -15.667], [-1.477, 5.807, -15.63], [-3.752, 11.68, -15.647], [-5.806, 6.761, -15.651], [-4.209, 4.246, -15.629], [-0.559, 2.136, -15.435], [-2.077, 8.322, -13.243], [2.21, 8.332, -13.208], [1.953, 4.224, -12.972], [-6.219, 4.251, -13.038], [-2.136, 4.123, -12.925], [-4.164, 10.397, -12.088], [-0.042, 6.316, -12.051], [-4.15, 6.317, -12.052], [-0.039, 10.383, -12.085], [0.02, 2.078, -11.985], [2.079, 6.303, -10.346], [-2.105, 10.381, -10.363], [-2.093, 6.326, -10.324], [-2.124, 2.014, -10.325], [-6.234, 6.266, -10.291], [-2.096, 4.17, -8.942], [-6.244, 4.139, -8.909], [2.086, 4.202, -8.889], [2.093, 8.331, -8.841], [-2.091, 8.361, -8.834], [-0.003, 8.345, -7.348], [-4.162, 4.168, -7.4], [-4.19, 8.354, -7.362], [0.031, 0.002, -7.379], [-0.019, 4.17, -7.408], [-4.17, 2.095, -5.922], [-4.176, 6.25, -5.932], [-4.173, 10.442, -5.918], [0.003, 2.092, -5.933], [-0.002, 6.242, -5.925], [2.087, 6.262, -4.428], [-2.087, 2.087, -4.428], [-2.087, 6.262, -4.428], [-2.087, 10.436, -4.428], [-6.262, 6.262, -4.428], [2.087, 8.349, -2.952], [-2.087, 4.174, -2.952], [-2.087, 8.349, -2.952], [-6.262, 4.174, -2.952], [2.087, 4.174, -2.952], [-4.174, 8.349, -1.476], [0.0, 0.0, -1.476], [0.0, 4.174, -1.476], [0.0, 8.349, -1.476], [-4.174, 4.174, -1.476], [-4.174, 10.436, 0.0], [0.0, 2.087, 0.0], [0.0, 6.262, 0.0], [-4.174, 2.087, 0.0], [-4.174, 6.262, 0.0], [-2.087, 6.262, 1.476], [-2.087, 10.436, 1.476], [-6.262, 6.262, 1.476], [2.087, 6.262, 1.476], [-2.087, 2.087, 1.476], [-2.087, 8.349, 2.952], [-6.262, 4.174, 2.952], [2.087, 4.174, 2.952], [2.087, 8.349, 2.952], [-2.087, 4.174, 2.952], [0.0, 4.174, 4.428], [0.0, 8.349, 4.428], [-4.174, 4.174, 4.428], [-4.174, 8.349, 4.428], [0.0, 0.0, 4.428], [-0.067, 6.224, 5.894], [-4.132, 2.094, 5.906], [-4.095, 6.268, 5.948], [-4.156, 10.441, 5.902], [-0.068, 2.101, 5.941], [-6.253, 6.454, 7.248], [2.051, 6.295, 7.25], [-2.138, 2.069, 7.516], [-2.033, 6.151, 7.545], [-2.045, 10.449, 7.333], [-1.892, 8.38, 8.833], [-6.206, 4.345, 8.722], [1.8, 8.213, 8.862], [2.084, 4.324, 8.904], [-2.045, 4.052, 9.129], [-4.225, 12.211, 9.814], [-4.003, 8.221, 10.139], [-4.284, 4.21, 10.493], [-6.857, 6.561, 10.899], [-0.748, 8.493, 11.174], [1.846, 6.604, 11.406], [-3.629, 10.332, 11.631], [-1.75, 3.345, 11.811], [-4.136, 6.388, 11.965], [-0.845, 0.937, 12.046], [-1.518, 10.921, 12.052], [0.491, 4.426, 12.614], [-1.589, 5.866, 13.994], [0.657, 9.918, 14.015], [-3.49, 12.038, 14.137], [-5.49, 7.897, 14.266], [1.701, 6.858, 14.951], [-0.373, 2.691, 14.97], [-4.553, 4.703, 15.003], [-2.444, 8.918, 15.029], [0.644, 4.791, 16.827], [-3.509, 6.804, 16.906], [2.722, 8.895, 16.873], [-1.408, 10.988, 16.886], [-6.671, 5.792, 17.644], [-2.463, 3.689, 17.689], [-4.567, 9.968, 17.716], [-0.381, 7.872, 17.642], [-4.608, 4.789, 19.998], [-0.396, 2.548, 20.037], [-2.484, 8.853, 20.047], [1.679, 6.915, 20.034], [-3.462, 12.058, 20.046], [0.636, 9.918, 20.048], [-5.594, 7.834, 20.056], [-1.375, 5.826, 20.014], [-1.488, 11.002, 22.36], [2.734, 8.948, 22.424], [-3.538, 6.864, 22.366], [0.6, 4.737, 22.268], [-4.627, 10.013, 22.441], [-0.42, 7.919, 22.606], [-6.648, 5.789, 22.595], [-2.538, 3.739, 22.318]]}, "structure_relaxed_in_r2scan": {"lattice_angstrom": [[4.174, 8.349, 0.0], [-8.349, 4.174, 0.0], [1.257, -2.555, 40.667]], "species": ["Sn", "Sn", "Sn", "Sn", "Sn", "Sn", "Sn", "La", "La", "La", "La", "La", "P", "P", "P", "P", "P", "In", "In", "In", "In", "In", "P", "P", "P", "P", "P", "In", "In", "In", "In", "In", "P", "P", "P", "P", "P", "In", "In", "In", "In", "In", "P", "P", "P", "P", "P", "In", "In", "In", "In", "In", "P", "P", "P", "P", "P", "In", "In", "In", "In", "In", "P", "P", "P", "P", "P", "In", "In", "In", "In", "In", "P", "P", "P", "P", "P", "In", "In", "In", "In", "In", "P", "P", "P", "P", "P", "In", "In", "In", "La", "In", "La", "P", "In", "P", "P", "P", "P", "La", "La", "La", "La", "Sn", "Sn", "Sn", "Sn", "Sn", "Sn", "Sn", "Sn", "La", "La", "La", "La", "Sn", "Sn", "Sn", "Sn", "Sn", "Sn", "Sn", "Sn", "Sn", "Sn", "Sn", "Sn", "La", "La", "La", "La"], "cartesian_positions_angstrom": [[0.121, 8.846, -15.742], [1.734, 6.162, -15.668], [-1.582, 5.879, -15.718], [-3.802, 11.586, -15.649], [-5.766, 6.793, -15.594], [-4.241, 4.201, -15.707], [-0.478, 2.046, -15.465], [-2.04, 8.348, -13.281], [2.197, 8.305, -13.211], [1.974, 4.203, -12.948], [-6.252, 4.244, -13.089], [-2.141, 4.122, -13.046], [-4.143, 10.419, -12.031], [-0.062, 6.312, -12.084], [-4.16, 6.304, -12.044], [-0.044, 10.399, -12.033], [0.033, 2.078, -11.954], [2.076, 6.311, -10.346], [-2.1, 10.4, -10.349], [-2.1, 6.303, -10.356], [-2.109, 2.05, -10.331], [-6.226, 6.261, -10.283], [-2.089, 4.181, -8.902], [-6.242, 4.148, -8.867], [2.089, 4.206, -8.867], [2.086, 8.349, -8.829], [-2.09, 8.348, -8.837], [-0.007, 8.345, -7.36], [-4.153, 4.17, -7.393], [-4.183, 8.358, -7.373], [0.022, 0.004, -7.381], [-0.014, 4.172, -7.405], [-4.172, 2.092, -5.902], [-4.176, 6.259, -5.911], [-4.173, 10.444, -5.901], [0.002, 2.093, -5.911], [-0.002, 6.25, -5.906], [2.087, 6.262, -4.428], [-2.087, 2.087, -4.428], [-2.087, 6.262, -4.428], [-2.087, 10.436, -4.428], [-6.262, 6.262, -4.428], [2.087, 8.349, -2.952], [-2.087, 4.174, -2.952], [-2.087, 8.349, -2.952], [-6.262, 4.174, -2.952], [2.087, 4.174, -2.952], [-4.174, 8.349, -1.476], [0.0, 0.0, -1.476], [0.0, 4.174, -1.476], [0.0, 8.349, -1.476], [-4.174, 4.174, -1.476], [-4.174, 10.436, 0.0], [0.0, 2.087, 0.0], [0.0, 6.262, 0.0], [-4.174, 2.087, 0.0], [-4.174, 6.262, 0.0], [-2.087, 6.262, 1.476], [-2.087, 10.436, 1.476], [-6.262, 6.262, 1.476], [2.087, 6.262, 1.476], [-2.087, 2.087, 1.476], [-2.087, 8.349, 2.952], [-6.262, 4.174, 2.952], [2.087, 4.174, 2.952], [2.087, 8.349, 2.952], [-2.087, 4.174, 2.952], [0.0, 4.174, 4.428], [0.0, 8.349, 4.428], [-4.174, 4.174, 4.428], [-4.174, 8.349, 4.428], [0.0, 0.0, 4.428], [-0.059, 6.232, 5.866], [-4.129, 2.092, 5.886], [-4.082, 6.27, 5.921], [-4.148, 10.439, 5.885], [-0.074, 2.102, 5.913], [-6.25, 6.445, 7.225], [2.053, 6.287, 7.251], [-2.135, 2.075, 7.515], [-2.021, 6.125, 7.537], [-2.037, 10.438, 7.336], [-1.854, 8.354, 8.812], [-6.211, 4.332, 8.684], [1.798, 8.223, 8.833], [2.075, 4.298, 8.861], [-2.085, 4.06, 9.112], [-4.226, 12.223, 9.782], [-4.004, 8.202, 10.078], [-4.288, 4.223, 10.497], [-6.853, 6.547, 10.886], [-0.784, 8.513, 11.203], [1.865, 6.653, 11.437], [-3.629, 10.317, 11.578], [-1.736, 3.323, 11.824], [-4.142, 6.413, 11.925], [-0.82, 0.912, 12.024], [-1.554, 10.932, 12.002], [0.52, 4.441, 12.538], [-1.559, 5.841, 14.027], [0.636, 9.946, 14.055], [-3.484, 12.008, 14.156], [-5.504, 7.884, 14.261], [1.692, 6.861, 14.924], [-0.368, 2.654, 14.919], [-4.545, 4.706, 15.033], [-2.439, 8.896, 15.013], [0.618, 4.764, 16.845], [-3.501, 6.803, 16.956], [2.724, 8.9, 16.84], [-1.4, 10.983, 16.912], [-6.66, 5.781, 17.678], [-2.458, 3.68, 17.725], [-4.562, 9.962, 17.718], [-0.364, 7.867, 17.701], [-4.65, 4.756, 20.042], [-0.408, 2.548, 20.074], [-2.48, 8.877, 20.128], [1.672, 6.894, 20.068], [-3.468, 12.065, 20.093], [0.674, 9.903, 20.09], [-5.554, 7.815, 20.1], [-1.382, 5.835, 20.103], [-1.51, 11.027, 22.512], [2.699, 8.962, 22.383], [-3.558, 6.896, 22.446], [0.616, 4.736, 22.314], [-4.642, 10.023, 22.5], [-0.417, 7.961, 22.644], [-6.686, 5.805, 22.672], [-2.571, 3.749, 22.37]]}}], "notes_on_the_results": {"notes": ["in cell 1 the two interfaces together are rich in the semiconductor's anions, as the search could choose among a face's endings and add atoms; a real contact with fewer to draw on could have another barrier", "at electron barriers under 0.09 eV the Fermi level is inside r²SCAN's own conduction band, whose electrons may hold the barrier up", "in its cell the two crystals have mixed, so the interface isn't abrupt: the barrier there is that of the mixed layer found, and not of the contact's own crystal and face, and the interface energy includes the heat of that reaction, as far as this thin cell and short search let it go", "the search could add or remove atoms at the chemical potentials given, as if from a reservoir, and the interface energy includes what that gained; had the two crystals been their only source, with pure elements left over, the same cells would give 0.89 J/m², or less if those elements reacted in turn"]}, "run_times": ["structure search with the learned potential PET-MAD (131 atoms): 806 s on 16 vCPUs (AMD EPYC).", "r²SCAN relaxation in our DFT code (131 atoms): 162 s on 16 vCPUs (AMD EPYC).", "r²SCAN single point in our DFT code (131 atoms): 2,207 s on 16 vCPUs (Intel Xeon)."]}